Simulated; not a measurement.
{"formula": "La8AgAl2", "space_group": "Immm", "property": "Bader charges", "method": {"name": "r²SCAN, with Bader's analysis of the density", "program": "our DFT code", "known_error": "In our tests on over 100 crystals, our DFT code's and VASP's mean charges of an element differed by 0.01 e in the median, and by about 0.3 e at most, in perchlorates, where our DFT code's match a calculation with all the electrons."}, "notes": ["Sites are numbered by element in the order of the structure's list, and are given only where an element's atoms differ by 0.05 e or more.", "A Bader charge is not an oxidation state: in a salt it's usually smaller, and in an alloy it also counts how the atoms share the space.", "Our own script averages the atoms' charges, and gives any maximum of the density on a bond between two like atoms of a non-metal or metalloid to those atoms.", "Electrons between the atoms, as in an electride, count as an atom's unless the density has a maximum there."], "values": {"mean_charges_e": {"La": 0.59, "Ag": -1.55, "Al": -1.59}, "charges_of_unlike_sites_e": {"La1": 0.25, "La2": 0.65, "La3": 0.73}, "mean_basin_volumes_Å3": {"La": 30.4, "Ag": 34.6, "Al": 33.5}}, "structure": {"cell": {"a": 5.158, "b": 9.04, "c": 14.784}, "sites": [["La", "4g", 0, 0.339, 0], ["La", "4i", 0, 0, 0.1431], ["La", "8l", 0, 0.218, 0.3468], ["Ag", "2b", 0, 0.5, 0.5], ["Al", "4j", 0.5, 0, 0.2977]], "relaxed_in": "r²SCAN", "starting_structure": "a calculated one from the Alexandria database"}, "ground_state": {"method": "r²SCAN", "program": "our DFT code", "energy_above_hull_meV_per_atom": 83, "magnetic_order": "none"}, "run_times": {"this_property": ["Our DFT code, r²SCAN single point with Bader charges (11 atoms, 300 k-points): 11 s on 16 vCPUs (AMD EPYC)."]}}